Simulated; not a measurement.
{"formula": "C17H16O3", "space_group": "P2_1", "property": "spin–orbit splittings at the band edges", "method": {"name": "r²SCAN with spin–orbit coupling", "program": "dft", "known_error": "In our tests on 11 semiconductors with no atom heavier than tellurium, r²SCAN's split-off energies were typically 5% under the measured ones (in Carrier and Wei, arXiv:cond-mat/0403409), while its gaps are usually too narrow, and its spin splittings have had only one test against measurement (Sakano et al., arXiv:1205.3005)."}, "notes": ["The bands, and so the gap, were made self-consistent with spin–orbit coupling, with no atom moved.", "Coordinates of k are in the reciprocal axes of the conventional cell.", "The remaining notes are on the crystal's structure and ground state.", "In a crystal of molecules, the gap in r²SCAN+rVV10 was typically 35 to 45% narrower than by G₀W₀ in our tests."], "structure": {"cell": {"a": 7.557, "b": 5.487, "c": 15.645, "beta": 91.38}, "sites": [["C", "2a", 0.1166, 0, 0.0945], ["C", "2a", 0.1416, 0.4121, 0.5491], ["C", "2a", 0.1554, 0.9582, 0.0095], ["C", "2a", 0.17, 0.8374, 0.1579], ["C", "2a", 0.1809, 0.0064, 0.7327], ["C", "2a", 0.1913, 0.2101, 0.5986], ["C", "2a", 0.1922, 0.4278, 0.4652], ["C", "2a", 0.251, 0.7506, 0.987], ["C", "2a", 0.2649, 0.628, 0.1361], ["C", "2a", 0.2867, 0.4488, 0.2829], ["C", "2a", 0.2934, 0.2431, 0.428], ["C", "2a", 0.2938, 0.025, 0.5632], ["C", "2a", 0.3057, 0.5861, 0.0501], ["C", "2a", 0.3235, 0.4498, 0.1992], ["C", "2a", 0.3435, 0.0437, 0.4789], ["C", "2a", 0.3516, 0.2498, 0.3385], ["C", "2a", 0.3621, 0.5011, 0.8763], ["H", "2a", 0.0432, 0.1618, 0.1114], ["H", "2a", 0.062, 0.554, 0.5773], ["H", "2a", 0.1102, 0.0828, 0.9598], ["H", "2a", 0.1174, 0.0388, 0.7933], ["H", "2a", 0.1398, 0.8747, 0.2239], ["H", "2a", 0.134, 0.8336, 0.7056], ["H", "2a", 0.1528, 0.588, 0.4293], ["H", "2a", 0.2063, 0.5914, 0.3097], ["H", "2a", 0.2807, 0.3454, 0.8941], ["H", "2a", 0.3244, -0.0003, 0.7425], ["H", "2a", 0.3327, 0.8667, 0.6004], ["H", "2a", 0.3791, 0.4235, 0.0342], ["H", "2a", 0.3729, 0.5117, 0.8072], ["H", "2a", 0.4025, 0.2999, 0.1758], ["H", "2a", 0.4233, 0.902, 0.4507], ["H", "2a", 0.4942, 0.4809, 0.9054], ["O", "2a", 0.1309, 0.207, 0.6791], ["O", "2a", 0.2823, 0.724, 0.9025], ["O", "2a", 0.4515, 0.0911, 0.3113]], "relaxed_in": "r²SCAN+rVV10", "starting_structure": "a measured one from the Crystallography Open Database"}, "values": {"r²SCAN_gap_without_the_coupling_eV": 2.37, "r²SCAN_gap_with_the_coupling_eV": 2.37, "valence_top_at": "near k = (0.5, 0.29, −0.5)", "conduction_bottom_at": "near k = (0.08, 0, 0.38)", "valence_spin_splitting_meV": 0, "conduction_spin_splitting_meV": 0, "conduction_spin_splitting_coefficient_α_eV_Å": "under 0.05"}, "ground_state": {"method": "r²SCAN+rVV10", "program": "dft", "energy_above_hull_meV_per_atom": 211, "magnetic_order": "none"}, "notes_on_the_results": {"notes": ["Without the coupling, neither edge is a threefold level that lies clear of the other bands, so no split-off energy is given.", "Spins at the valence edge: the band's two branches lie within 1 meV of each other. The edge is a valley away from the k-points at which time reversal makes them meet, so it has no linear coefficient.", "Spins at the conduction edge: the band's two branches lie within 1 meV of each other. Near the zone-boundary point k = (0, 0, 0.5) they have no splitting that is linear in k, or one with a coefficient under 0.05 eV Å."]}, "run_times": {"this_property": ["r²SCAN single point, 2 runs (72 atoms): 19 s (18 k-points) and 22 s (72 k-points) on 16 vCPUs.", "r²SCAN single point with band energies, 3 runs (72 atoms, 18 k-points): from 9 s (bands at 9 k-points) to 39 s (bands at 45 k-points) on 16 vCPUs, summing to 60 s.", "r²SCAN+SOC single point with band energies (72 atoms, 18 k-points, with a search for the band edges over many further k-points): 2.3 min on 16 vCPUs (AMD EPYC).", "Together these used 63 vCPU-minutes."]}}